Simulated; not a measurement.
{"series": "Binding of L, with a charge of 0, to give Au(III) with 2 × L, at a net charge of +3", "what_changes": "the ligand L", "about": "These values are gathered from the members' own records, and the series may have further members that aren't given here. A pair of members is compared in the methods that have both. The methods disagree on it if two put it in opposite orders, each by more than any stated margin, and it's otherwise too close to tell if one is within that margin. Signs are counted likewise. A percentage is null where the mean size is within the margin. Agreement between methods doesn't show that they're right.", "quantities": [{"quantity": "log₁₀ K of binding, with 12 outer waters", "methods_and_checks": ["Single points in def2-TZVPD and SMD water, with any CCSD(T) in a local approximation (DLPNO) and near its basis limit, on B3LYP-D4's structures and vibrations of the lowest forms that a learned potential proposed, at 25 °C. Any CCSD(T) has ωB97M-V's outer waters. All methods share their arrangements, which scatter by about 6 kJ/mol a solute, so small differences between members may be chance. Against 553 binding constants that were measured, or follow from measured constants, ωB97M-V's values with 12 outer waters were 2.5 powers of ten off on average (50% of their mean size), with a mean error of +1.8. The other methods' average misses were: PBE0-D3(BJ) 3.3, r²SCAN-D4 2.9, CCSD(T) 2.5 (on 131). Between like-charged cases that differ only in the ion or the ligand, the 2741 changes were off by 67% of their measured mean size, and 92% of the 1754 of a power of ten or more had the right sign. Within one oxidation state, the 2708 changes were off by 67% of their measured mean size, and 92% of the 1736 of a power of ten or more had the right sign. The check of ωB97M-V, whose marks were 2 powers of ten, 50% and 85%, was missed."], "members": [{"member": "1,2,4-triazole, as C₂H₃N₃", "note": "[Au(C₂H₃N₃)(H₂O)₃]³⁺ + C₂H₃N₃ ⇌ [Au(C₂H₃N₃)₂(H₂O)₂]³⁺ + H₂O.", "ωB97M-V": 9.5, "PBE0-D3(BJ)": 8.8, "r²SCAN-D4": 7.9, "CCSD(T)": 10.5}, {"member": "ammonia, as NH₃", "note": "[Au(NH₃)(H₂O)₃]³⁺ + NH₃ ⇌ [Au(NH₃)₂(H₂O)₂]³⁺ + H₂O. Its record lists a doubt.", "ωB97M-V": 12.6, "PBE0-D3(BJ)": 11.7, "r²SCAN-D4": 10.1, "CCSD(T)": 13.7}, {"member": "ethanolamine, as C₂H₇NO", "note": "[Au(C₂H₇NO)(H₂O)₃]³⁺ + C₂H₇NO ⇌ [Au(C₂H₇NO)₂(H₂O)]³⁺ + 2 H₂O. Its record lists a doubt.", "ωB97M-V": 11.4, "PBE0-D3(BJ)": 11.9, "r²SCAN-D4": 9.9}, {"member": "ethylenediamine, as C₂H₈N₂", "note": "[Au(C₂H₈N₂)(H₂O)₂]³⁺ + C₂H₈N₂ ⇌ [Au(C₂H₈N₂)₂]³⁺ + 2 H₂O. Its record lists a doubt.", "ωB97M-V": 26.7, "PBE0-D3(BJ)": 28.3, "r²SCAN-D4": 24.3, "CCSD(T)": 29.9}, {"member": "imidazole, as C₃H₄N₂", "note": "[Au(C₃H₄N₂)(H₂O)₃]³⁺ + C₃H₄N₂ ⇌ [Au(C₃H₄N₂)₂(H₂O)₂]³⁺ + H₂O.", "ωB97M-V": 11.3, "PBE0-D3(BJ)": 10.4, "r²SCAN-D4": 8.5, "CCSD(T)": 13.0}, {"member": "pyrazole, as C₃H₄N₂", "note": "[Au(C₃H₄N₂)(H₂O)₃]³⁺ + C₃H₄N₂ ⇌ [Au(C₃H₄N₂)₂(H₂O)₂]³⁺ + H₂O.", "ωB97M-V": 9.1, "PBE0-D3(BJ)": 9.1, "r²SCAN-D4": 7.9, "CCSD(T)": 9.9}], "agreement": {"margin": 0.5, "all methods": {"on_each_member's_sign": {"agree": 6, "disagree": 0}, "on_each_pair's_order": {"agree": 12, "disagree": 0, "too_close_to_tell": 3}}, "PBE0-D3(BJ) against ωB97M-V": {"on_each_member's_sign": {"agree": 6, "disagree": 0}, "on_each_pair's_order": {"agree": 12, "disagree": 0, "too_close_to_tell": 3}, "mean_difference": -0.0667, "mean_absolute_difference_as_percent_of_the_mean_size": 5.7, "mean_absolute_difference_in_changes_between_members_as_percent_of_their_mean_size": 17.9}, "r²SCAN-D4 against ωB97M-V": {"on_each_member's_sign": {"agree": 6, "disagree": 0}, "on_each_pair's_order": {"agree": 12, "disagree": 0, "too_close_to_tell": 3}, "mean_difference": -2.0, "mean_absolute_difference_as_percent_of_the_mean_size": 14.9, "mean_absolute_difference_in_changes_between_members_as_percent_of_their_mean_size": 12.1}, "CCSD(T) against ωB97M-V": {"on_each_member's_sign": {"agree": 5, "disagree": 0}, "on_each_pair's_order": {"agree": 9, "disagree": 0, "too_close_to_tell": 1}, "mean_difference": 1.56, "mean_absolute_difference_as_percent_of_the_mean_size": 11.3, "mean_absolute_difference_in_changes_between_members_as_percent_of_their_mean_size": 14.4}}}, {"quantity": "log₁₀ K of binding, with no outer waters", "methods_and_checks": ["Single points in def2-TZVPD and SMD water, with any CCSD(T) in a local approximation (DLPNO) and near its basis limit, on B3LYP-D4's structures and vibrations of the lowest forms that a learned potential proposed, at 25 °C. Each species' form was chosen by ωB97M-V, allowing for outer waters, and so needn't be its lowest without them, or in another method. Against 553 binding constants that were measured, or follow from measured constants, ωB97M-V's values with no outer waters were 9.3 powers of ten off on average (185% of their mean size), with a mean error of +9.3. The other methods' average misses were: PBE0-D3(BJ) 10.0, r²SCAN-D4 10.1, LC-ωPBE-D3(BJ) 10.4, CCSD(T) 9.1 (on 188). Between like-charged cases that differ only in the ion or the ligand, the 2741 changes were off by 121% of their measured mean size, and 93% of the 1754 of a power of ten or more had the right sign. Within one oxidation state, the 2708 changes were off by 120% of their measured mean size, and 93% of the 1736 of a power of ten or more had the right sign. The check of ωB97M-V, whose marks were 2 powers of ten, 50% and 85%, was missed."], "members": [{"member": "1,2,4-triazole, as C₂H₃N₃", "note": "[Au(C₂H₃N₃)(H₂O)₃]³⁺ + C₂H₃N₃ ⇌ [Au(C₂H₃N₃)₂(H₂O)₂]³⁺ + H₂O.", "ωB97M-V": 13.2, "PBE0-D3(BJ)": 14.1, "r²SCAN-D4": 13.2, "LC-ωPBE-D3(BJ)": 14.8, "CCSD(T)": 14.2}, {"member": "ammonia, as NH₃", "note": "[Au(NH₃)(H₂O)₃]³⁺ + NH₃ ⇌ [Au(NH₃)₂(H₂O)₂]³⁺ + H₂O. Its record lists a doubt.", "ωB97M-V": 20.1, "PBE0-D3(BJ)": 21.3, "r²SCAN-D4": 20.3, "LC-ωPBE-D3(BJ)": 21.1, "CCSD(T)": 21.2}, {"member": "ethanolamine, as C₂H₇NO", "note": "[Au(C₂H₈NO)(OH)(H₂O)₂]³⁺ + C₂H₇NO ⇌ [Au(C₂H₇NO)₂(H₂O)]³⁺ + 2 H₂O. Its record lists a doubt.", "ωB97M-V": 19.9, "PBE0-D3(BJ)": 20.4, "r²SCAN-D4": 19.4, "LC-ωPBE-D3(BJ)": 21.2, "CCSD(T)": 22.2}, {"member": "ethylenediamine, as C₂H₈N₂", "note": "[Au(C₂H₈N₂)(H₂O)₂]³⁺ + C₂H₈N₂ ⇌ [Au(C₂H₈N₂)₂]³⁺ + 2 H₂O. Its record lists a doubt.", "ωB97M-V": 37.6, "PBE0-D3(BJ)": 39.8, "r²SCAN-D4": 38.1, "LC-ωPBE-D3(BJ)": 40.4, "CCSD(T)": 40.8}, {"member": "imidazole, as C₃H₄N₂", "note": "[Au(C₃H₄N₂)(H₂O)₃]³⁺ + C₃H₄N₂ ⇌ [Au(C₃H₄N₂)₂(H₂O)₂]³⁺ + H₂O.", "ωB97M-V": 19.9, "PBE0-D3(BJ)": 20.9, "r²SCAN-D4": 19.8, "LC-ωPBE-D3(BJ)": 21.7, "CCSD(T)": 21.6}, {"member": "pyrazole, as C₃H₄N₂", "note": "[Au(C₃H₄N₂)(H₂O)₃]³⁺ + C₃H₄N₂ ⇌ [Au(C₃H₄N₂)₂(H₂O)₂]³⁺ + H₂O.", "ωB97M-V": 14.3, "PBE0-D3(BJ)": 15.5, "r²SCAN-D4": 14.6, "LC-ωPBE-D3(BJ)": 16.1, "CCSD(T)": 15.1}], "agreement": {"margin": 0.5, "all methods": {"on_each_member's_sign": {"agree": 6, "disagree": 0}, "on_each_pair's_order": {"agree": 12, "disagree": 1, "too_close_to_tell": 2}}, "PBE0-D3(BJ) against ωB97M-V": {"on_each_member's_sign": {"agree": 6, "disagree": 0}, "on_each_pair's_order": {"agree": 12, "disagree": 0, "too_close_to_tell": 3}, "mean_difference": 1.17, "mean_absolute_difference_as_percent_of_the_mean_size": 5.6, "mean_absolute_difference_in_changes_between_members_as_percent_of_their_mean_size": 6.9}, "r²SCAN-D4 against ωB97M-V": {"on_each_member's_sign": {"agree": 6, "disagree": 0}, "on_each_pair's_order": {"agree": 12, "disagree": 0, "too_close_to_tell": 3}, "mean_difference": 0.0667, "mean_absolute_difference_as_percent_of_the_mean_size": 1.3, "mean_absolute_difference_in_changes_between_members_as_percent_of_their_mean_size": 4.6}, "LC-ωPBE-D3(BJ) against ωB97M-V": {"on_each_member's_sign": {"agree": 6, "disagree": 0}, "on_each_pair's_order": {"agree": 12, "disagree": 0, "too_close_to_tell": 3}, "mean_difference": 1.72, "mean_absolute_difference_as_percent_of_the_mean_size": 8.2, "mean_absolute_difference_in_changes_between_members_as_percent_of_their_mean_size": 7.7}, "CCSD(T) against ωB97M-V": {"on_each_member's_sign": {"agree": 6, "disagree": 0}, "on_each_pair's_order": {"agree": 12, "disagree": 0, "too_close_to_tell": 3}, "mean_difference": 1.68, "mean_absolute_difference_as_percent_of_the_mean_size": 8.1, "mean_absolute_difference_in_changes_between_members_as_percent_of_their_mean_size": 11.8}}}, {"quantity": "the product's shortest bond from the centre to that ligand, in Å", "methods_and_checks": ["B3LYP-D4 in C-PCM water, with no outer waters. Each species' form was chosen by ωB97M-V, allowing for outer waters, and so needn't be its lowest without them, or in another method."], "members": [{"member": "1,2,4-triazole, as C₂H₃N₃", "note": "In [Au(C₂H₃N₃)₂(H₂O)₂]³⁺.", "B3LYP-D4": 1.986}, {"member": "ammonia, as NH₃", "note": "In [Au(NH₃)₂(H₂O)₂]³⁺.", "B3LYP-D4": 2.015}, {"member": "ethanolamine, as C₂H₇NO", "note": "In [Au(C₂H₇NO)₂(H₂O)]³⁺.", "B3LYP-D4": 2.037}, {"member": "ethylenediamine, as C₂H₈N₂", "note": "In [Au(C₂H₈N₂)₂]³⁺.", "B3LYP-D4": 2.062}, {"member": "imidazole, as C₃H₄N₂", "note": "In [Au(C₃H₄N₂)₂(H₂O)₂]³⁺.", "B3LYP-D4": 1.977}, {"member": "pyrazole, as C₃H₄N₂", "note": "In [Au(C₃H₄N₂)₂(H₂O)₂]³⁺.", "B3LYP-D4": 1.98}]}]}